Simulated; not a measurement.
{"formula": "Li4Tl3Sn", "space_group": "I4/mmm", "property": "Mössbauer parameters", "of": {"nucleus": "119Sn"}, "method": {"name": "r²SCAN", "program": "dft", "known_error": "In our tests its isomer shifts missed 27 measured ones by 0.12 mm/s on average, and its splittings were typically a quarter off, and too large for tin(II)."}, "notes": ["The parameters are for atoms at rest. Velocities are for the γ ray of 23.87 keV. The splitting has the sign of eQVzz, for the excited level's tabulated quadrupole moment Q of −132 mb (Stone, IAEA, INDC(NDS)-0833, 2021).", "The isomer shift is against CaSnO₃ or SnO₂, from the density at the nucleus by a straight line that is fitted to the measured shifts of 27 sites. How well it ranks similar crystals hasn't been tested.", "Spin–orbit coupling is left out, which can move the gradients at and beside Tl and Sn. In our tests it moved some heavy elements' by next to nothing, and Bi's in Bi₂Se₃ by over half."], "values": {"sites": {"Sn": {"isomer_shift_mm_per_s": 2.25, "quadrupole_splitting_mm_per_s": -0.57, "Vzz_1e21_V_per_m2": 6.88, "asymmetry": 0, "Vzz_axis": "along c (towards a neighbouring Tl)"}}}, "structure": {"cell": {"a": 4.994, "c": 13.261}, "sites": [["Li", "8g", 0, 0.5, 0.1236], ["Tl", "2a", 0, 0, 0], ["Tl", "4e", 0, 0, 0.2535], ["Sn", "2b", 0, 0, 0.5]], "relaxed_in": "r²SCAN", "starting_structure": "a calculated one from the Alexandria database"}, "ground_state": {"method": "r²SCAN", "program": "dft", "energy_above_hull_meV_per_atom": 15, "magnetic_order": "none"}, "notes_on_the_results": {"notes": ["By Löwdin's projections, Sn's valence shell holds 1.51 s and 3.08 p electrons, of which the p orbital along the axis of Vzz holds 0.94 electrons, and the two across it 1.07 each on average. These counts move charge from anions to cations, so they compare only between sites with like neighbours, and to about 0.03 electron. In our tests an imbalance of under 0.2 electron followed the gradient poorly. In a few test crystals an s electron was worth about +3.6 mm/s of shift, and a p electron −0.4.", "The remaining notes are on the crystal's structure and ground state.", "Spin–orbit coupling takes the ground state's density of states at the Fermi level from 0.26 to 0.20 per eV per atom."]}, "run_times": {"this_property": ["r²SCAN single point with electric field gradients (8 atoms, 2,304 k-points): 13 s on 16 vCPUs (Intel Xeon).", "r²SCAN single point with electric field gradients (8 atoms, 1,125 k-points): 21 s on 4 vCPUs (Intel Xeon).", "r²SCAN single point (8 atoms, 576 k-points): 16 s on 4 vCPUs (Intel Xeon).", "Together these used 5.9 vCPU-minutes."]}}